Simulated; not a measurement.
{"formula": "LaNiIn4", "space_group": "Cmcm", "property": "Bader charges", "method": {"name": "r²SCAN, with Bader's analysis of the density", "program": "our DFT code", "known_error": "In our tests on over 100 crystals, our DFT code's and VASP's mean charges of an element differed by 0.01 e in the median, and by about 0.3 e at most, in perchlorates, where our DFT code's match a calculation with all the electrons."}, "notes": ["Sites are numbered by element in the order of the structure's list, and are given only where an element's atoms differ by 0.05 e or more.", "A Bader charge is not an oxidation state: in a salt it's usually smaller, and in an alloy it also counts how the atoms share the space.", "Our own script averages the atoms' charges, and gives any maximum of the density on a bond between two like atoms of a non-metal or metalloid to those atoms.", "Electrons between the atoms, as in an electride, count as an atom's unless the density has a maximum there."], "structure": {"cell": {"a": 4.497, "b": 16.949, "c": 7.24}, "sites": [["La", "4c", 0, 0.3831, 0.25], ["Ni", "4c", 0, 0.7263, 0.25], ["In", "4a", 0, 0, 0], ["In", "4c", 0, 0.5768, 0.25], ["In", "8f", 0, 0.1899, 0.0495]], "relaxed_in": "r²SCAN", "starting_structure": "a measured one from the Crystallography Open Database"}, "values": {"mean_charges_e": {"La": 1.37, "Ni": -0.66, "In": -0.18}, "charges_of_unlike_sites_e": {"In1": -0.38, "In2": -0.18, "In3": -0.08}, "mean_basin_volumes_Å3": {"La": 24.0, "Ni": 16.6, "In": 24.3}}, "ground_state": {"method": "r²SCAN", "program": "our DFT code", "energy_above_hull_meV_per_atom": 0, "magnetic_order": "none"}, "run_times": {"this_property": ["Our DFT code, r²SCAN single point with Bader charges (12 atoms, 360 k-points): 14 s on 16 vCPUs (AMD EPYC)."]}}